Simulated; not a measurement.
{"formula": "SnTaSe2", "space_group": "C2", "property": "relaxed structure and formation energy", "method": {"name": "r²SCAN", "program": "dft", "known_error": "On compounds other than oxides and halides in our tests, it missed measured formation enthalpies by 0.06 eV per atom and volumes by 1.6% on average. Its competing phases and elements may have used any of our builds. Put on one zero, their energies agreed within 0.13 meV per atom in nine of ten, but about one magnetic run in fifty ended in another state."}, "notes": ["The values with spin–orbit coupling rest on a further run, with no atom moved. All the others leave it out.", "The hull is built from a list of measured and predicted phases of these elements, in the same method. Most of those were relaxed by a learned potential and then loosely by DFT, which in a few left the potential's cell as it was.", "In our tests the cohesive energies of 22 transition metals missed by 0.4 eV per atom on average, and a compound carries its elements' errors in proportion.", "The states at the Fermi level are averaged over about 0.1 eV.", "A label such as Sn1 counts that element's sites, in the structure's order.", "The formation energy is relative to grey Sn, bcc Ta and trigonal Se."], "caution": "Some of these results are doubtful; see the notes after them.", "structure": {"cell": {"a": 18.352, "b": 3.425, "c": 6.156, "beta": 97.59}, "sites": [["Sn", "2a", 0, 0, 0], ["Sn", "2b", 0, 0.2267, 0.5], ["Ta", "4c", 0.2489, 0.2489, 0.2034], ["Se", "4c", 0.1509, 0.7502, 0.0468], ["Se", "4c", 0.1697, 0.2488, 0.5471]], "relaxed_in": "r²SCAN", "before_relaxation": {"source": "a calculated one from the Alexandria database", "space_group": "C2", "cell": {"a": 18.816, "b": 3.419, "c": 6.13, "beta": 96.37}, "sites": [["Sn", "2a", 0, 0, 0], ["Sn", "2b", 0, 0.3749, 0.5], ["Ta", "4c", 0.2489, 0.394, 0.2074], ["Se", "4c", 0.1532, 0.8948, 0.0528], ["Se", "4c", 0.169, 0.3937, 0.55]]}}, "values": {"formation_energy_eV_per_atom": -0.609, "energy_above_hull_meV_per_atom": 101, "cohesive_energy_eV_per_atom": 4.68, "band_gap_eV": 0.0, "states_at_fermi_level_per_eV_per_atom": 0.35, "unenhanced_sommerfeld_coefficient_mJ_per_K2_per_mol_of_atoms": 0.82, "density_g_per_cm3": 7.92, "volume_Å3_per_atom": 23.98, "magnetic_order": "none", "formation_energy_with_spin_orbit_eV_per_atom": -0.606, "band_gap_with_spin_orbit_eV": 0.0, "states_at_fermi_level_with_spin_orbit_per_eV_per_atom": 0.35, "dimensions_of_bonding": 3, "is_polar": true, "nearest_neighbours_Å": {"Ta–Se": 2.55, "Sn–Se": 2.88}, "neighbours": {"Sn1": "2 Se at 2.88 Å (145° apart) and 4 Sn (2 at 3.17 and 2 at 3.43 Å)", "Sn2": "2 Se at 3.09 Å and 4 Sn (2 at 3.17 and 2 at 3.43 Å)", "Ta": "6 Se at 2.55 to 2.72 Å and 4 Ta (2 at 3.04 and 2 at 3.43 Å) [TaSe₆ octahedron, angles 81 to 107°]", "Se1": "3 Ta (1 at 2.55, 1 at 2.57 and 1 at 2.58 Å) and 1 Sn at 2.88 Å", "Se2": "3 Ta (2 at 2.63 and 1 at 2.72 Å) and 1 Sn at 3.09 Å"}, "lowest_mixture_of_other_formulas": [{"formula": "SnTa4Se8", "space_group": "P6_3/mmc", "share_of_atoms": 0.812, "formation_energy_eV_per_atom": -0.874, "structure_is_by_analogy": true}, {"formula": "Sn", "share_of_atoms": 0.188}], "energy_above_that_mixture_meV_per_atom": 101}, "notes_on_the_results": {"notes": ["DFT reaches this structure both by itself and after a learned potential has taken the relaxation's first steps. No distortion of lower symmetry was looked for, except any that an order of spins or orbitals brings, so the crystal may be unstable against one.", "The crystal's relaxation moved far from the starting structure.", "Through its 6 Se, Ta shares edges with 6 Ta. That count leaves out Sn.", "Another structure of this formula, one built by analogy with a form of PbTaSe₂, in space group P-6m2, lies 73 meV per atom below the crystal. That structure has a formation energy of −0.682 eV per atom and 23.5 Å³ per atom, and is listed with 4 atoms in its primitive cell. On its own mesh of k-points, that structure's gap is zero in r²SCAN.", "No lower state came from starting with parallel or opposed spins."]}, "run_times": {"relaxation_and_ground_state": ["The learned potential PET-MAD, first guess at the structure, which DFT may not use (8 atoms): 17 s on 4 vCPUs (Intel Xeon).", "r²SCAN single point, 5 runs (8 atoms): from 21 s (60 k-points, spin-polarised) to 32 s (200 k-points, light settings) on 4 vCPUs (Intel Xeon), summing to 2.2 min.", "r²SCAN single point, 9 runs: from 13 s (8 atoms, 200 k-points, spin-polarised, light settings) to 34 s (16 atoms, 100 k-points, spin-polarised, light settings) on 16 vCPUs (Intel Xeon), summing to 3.2 min.", "r²SCAN relaxation, 2 runs (8 atoms): 15 s (100 k-points, 7 steps) and 28 s (225 k-points, 10 steps) on 16 vCPUs (Intel Xeon).", "r²SCAN single point with band energies (8 atoms, 288 k-points, bands at 341 k-points): 30 s on 16 vCPUs (Intel Xeon).", "r²SCAN single point with density of states (8 atoms, 135 k-points, 1,080-point k-mesh for the density of states): 12 s on 16 vCPUs (Intel Xeon).", "r²SCAN+SOC single point with density of states (8 atoms, 135 k-points, 1,080-point k-mesh for the density of states): 80 s on 16 vCPUs (Intel Xeon).", "Together these used 1.8 vCPU-hours."]}}